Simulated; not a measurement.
{"formula": "Zr2N2Se", "space_group": "P6_3/mmc", "property": "point defect", "of": {"defect": "N on Se's site"}, "method": {"name": "DD-RSH-CAM supercell at one k-point, with the atoms held where r²SCAN left them after a search in PBEsol, and corrected for its size", "program": "VASP 6.6.1, with our DFT code for the band gap and the permittivities, and pydefect 0.10.1 for the correction"}, "notes": ["Charges from +1 to −1 were calculated, in a supercell of 70 atoms whose images lie 9.7 Å apart. There, at one mean-value k-point, away from Γ, VASP relaxed nine defect structures with PBEsol, and then, with r²SCAN, the best at each charge that the defect held. A relaxation stops, often at its first step in the second functional, once it is predicted to gain under 4 meV more in the first or 8 meV in the second, and that gain is counted. One that runs out of steps may have up to 50 meV left. The size correction (after Kumagai and Oba) uses a static permittivity of 21 to 28 by axis.", "Only the nearest neighbours are listed, so longer bonds may be left out.", "A shallow level's depth isn't the hybrid's own, since the model takes its mass and permittivity from the study in r²SCAN."], "caution": "Some of these results are doubtful; see the notes after them.", "values": {"host_band_gap_eV": 1.2, "stable_charges": [0, -1], "transition_levels": [{"charges": "0/-1", "above_valence_band_eV": 0.01, "below_conduction_band_eV": 1.19, "kind": "shallow acceptor"}]}, "structure": {"cell": {"a": 3.653, "c": 13.259}, "sites": [["Zr", "4f", "1/3", "2/3", 0.0982], ["N", "4f", "1/3", "2/3", 0.5658], ["Se", "2b", 0, 0, 0.25]], "relaxed_in": "r²SCAN", "starting_structure": "a calculated one from the Materials Project"}, "ground_state": {"method": "r²SCAN", "program": "our DFT code", "energy_above_hull_meV_per_atom": 0, "magnetic_order": "none"}, "notes_on_the_results": {"notes": ["VASP then ran DD-RSH-CAM on two of the defect's structures and on the perfect cell, with the atoms held. Those are the states that were stable in r²SCAN or might become so, and the hybrid hasn't tested any other charge. The valence-band top is the perfect cell's highest level, moved by r²SCAN's step from its k-point to the true top, and the gap of 1.2 eV is DD-RSH-CAM's by our DFT code. DD-RSH-CAM's share of exact exchange falls from 100% at short range to 11% at long range, which is the inverse of the crystal's electronic permittivity, and is half way between at 0.3 Å. Where a band edge is made of d levels whose shell isn't full, DD-RSH-CAM's gap can be far too wide: by 1 to 3 eV in the monoxides from MnO to NiO (Liu et al., 2020, J. Phys.: Condens. Matter 32, 015502). In our tests it is 0.7 eV too wide in TiO₂, whose shell is empty, and in LiCoO₂, whose cobalt has no moment, it is 6.5 eV where HSE06 gives 4.2.", "As the Fermi level rises through the gap, the defect's charge goes from 0 to −1. (0/−1) is shallow: no deeper state of its hole was found, and a hydrogen-like model with a calculated band mass of 0.47 free-electron masses binds it by roughly 0.012 eV. No positive state was found to be stable in the gap.", "Counting from the valence-band top, the study from r²SCAN's energies, in HSE06's gap of 1.2 eV, has (0/−1) shallow, about 0.012 eV from the valence-band top by a hydrogen-like model.", "At a charge of −1, it has 3 Zr at 2.14 Å and 3 N at 2.73 Å, where Se had 6 Zr at 2.92 Å and 6 N at 3.23 Å (of which 3 Zr are now 3.67 Å away and 3 N are now 3.89 Å away), and lies 0.9 Å off the site.", "In DD-RSH-CAM some of the charge is in a band at a charge of 0, so that state is left out.", "These further numbers aren't settled. A state at a charge of 0 isn't counted, since some of the charge is in a band. If it is counted, then by DD-RSH-CAM's own states, at 0 and −1, (0/−1) lies 0.08 eV inside the valence band. The energy of so spread a hole depends on the cell. At its one k-point, the perfect crystal's highest filled level lies 0.36 eV below the valence-band top, and the hole gains up to 0.19 eV by exchange with itself.", "The remaining notes are on the crystal's structure and ground state.", "Learned potentials relaxed some other structures of this formula and put them higher, and DFT didn't calculate them, so one may still be lower.", "At its size, the gap in r²SCAN is typically 20 to 40% too narrow, by our tests, and can be under half the real one."], "on_the_method": {"known_error": "This sort of defect wasn't checked systematically, but donors' levels deeper than 0.1 eV were 0.4 eV from measured ones on average, and anion vacancies' 0.2 eV."}}, "run_times": {"this_property": ["Our DFT code, r²SCAN DFPT permittivity and Born charges with their ground state (10 atoms, 128 k-points, further k-points of its own for the field's response): 12 s on 16 vCPUs (AMD EPYC).", "Our DFT code, RPA@r²SCAN dielectric matrix at one q-point with its ground state (10 atoms, 9 k-points, 639 empty bands, 150 eV screening cutoff): 12 s on 16 vCPUs (Intel Xeon).", "Our DFT code, DD-RSH-CAM single point (10 atoms, 128 k-points): 52 s on 16 vCPUs (Intel Xeon).", "Our DFT code, DD-RSH-CAM's screened stand-in single point with band energies (10 atoms, 128 k-points, bands at 1 k-point): 1.7 min on 16 vCPUs (Intel Xeon).", "Our DFT code, r²SCAN single point (10 atoms, 98 k-points): 6 s on 4 vCPUs (Intel Xeon Platinum 8488C).", "Our DFT code, HSE06 single point with band energies (10 atoms, 128 k-points, bands at 1 k-point): 42 s on 16 vCPUs (Intel Xeon).", "Our DFT code, r²SCAN single point with band energies (10 atoms, 192 k-points, bands at 4 k-points): 6 s on 4 vCPUs (Intel Xeon).", "Our DFT code, r²SCAN DFPT Γ-point phonons, permittivity and Born charges with their ground state (10 atoms, 128 k-points, further k-points of its own for the field's response): 19 s on 16 vCPUs (AMD EPYC).", "pydefect, finite-size charge corrections, 12 runs: 2 to 3 s each on 4 vCPUs (AMD EPYC), summing to 29 s.", "Its runs, timed or not, include those on the perfect crystal, and the semilocal search for the defect's structures."]}}